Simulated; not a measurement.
{"formula": "Ac5Sn2O12", "space_group": "C2/m", "property": "band gap", "method": {"name": "HSE06, without phonons or spin–orbit coupling", "program": "dft", "known_error": "In our tests HSE06 and r²SCAN disagreed on which magnets are half-metals, as on Co₂MnSi and Co₂FeSi, and we have no test of one spin's gap against measurement."}, "notes": ["HSE06 exaggerates a metal's splitting of the spins, and can make a half-metal of one that really has no such gap, or no moments.", "The calculation keeps the crystal's symmetry, so it could miss a gap that needs orbitals or charges to order, or atoms to pair.", "The remaining notes are on the crystal's structure and ground state.", "r²SCAN can give a metal moments that are too large, or that the real one lacks, and can choose the wrong order."], "caution": "The crystal's structure or ground state is in some doubt; see the notes after the results.", "structure": {"cell": {"a": 13.437, "b": 6.358, "c": 8.026, "beta": 107.08}, "sites": [["Ac", "2a", 0, 0, 0], ["Ac", "4i", 0.3031, 0, 0.6605], ["Ac", "4i", 0.3091, 0, 0.1445], ["Sn", "4h", 0, 0.2415, 0.5], ["O", "4i", 0.0014, 0, 0.6768], ["O", "4i", 0.4984, 0, 0.6713], ["O", "8j", 0.1562, 0.2484, 0.0782], ["O", "8j", 0.1591, 0.2643, 0.5792]], "relaxed_in": "r²SCAN", "starting_structure": "a calculated one from the Alexandria database"}, "values": {"band_gap_eV": 0.0, "gap_of_one_spin_eV": 4.65, "sizes_of_the_largest_moments_within_atomic_spheres_μB": {"O": 0.18}}, "ground_state": {"method": "r²SCAN", "program": "dft", "energy_above_hull_meV_per_atom": 37, "band_gap_eV": 0.0, "band_gap_with_spin_orbit_eV": 0.0, "magnetic_order": "ferromagnetic", "kind_of_order_is_decided_in_this_method": false}, "notes_on_the_results": {"notes": ["It is a half-metal in HSE06: the majority spin has a gap of 4.65 eV, with the Fermi level about 0.3 eV above the gap's lower edge.", "In r²SCAN it is a half-metal too.", "The remaining notes are on the crystal's structure and ground state.", "The magnetic order is undecided, since a rougher run with opposed spins, which are slight within the atomic spheres, ended near or below parallel spins and wasn't followed up.", "The crystal's carriers and moments are those of holes in its anions' p bands. A functional without exact exchange spreads such holes too far, and so can a hybrid on the same symmetric structure. A real crystal would probably trap them, on single anions or in bonds between two, and not be a magnetic metal."]}, "run_times": {"this_property": ["HSE06 single point with band energies (19 atoms, 18 k-points, bands at 14 k-points, spin-polarised): 2.0 min on 32 vCPUs (Intel Xeon)."]}}